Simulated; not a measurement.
{"formula": "MnCu4Ga", "space_group": "Cmmm", "property": "relaxed structure and formation energy", "method": {"name": "r²SCAN", "program": "dft", "known_error": "On magnetic metals in our tests, it missed measured formation enthalpies by 0.08 eV per atom and volumes by 2% on average. Its competing phases and elements may have used any of our builds. Put on one zero, their energies agreed within 0.13 meV per atom in nine of ten, but about one magnetic run in fifty ended in another state."}, "notes": ["A learned potential took the relaxation's first steps, and DFT finished it. No distortion of lower symmetry was looked for, except any that an order of spins or orbitals brings, so the crystal may be unstable against one.", "The hull is built from a list of measured and predicted phases of these elements, in the same method. Most of those were relaxed by a learned potential and then loosely by DFT, which in a few left the potential's cell as it was.", "In our tests the cohesive energies of 22 transition metals missed by 0.4 eV per atom on average, and a compound carries its elements' errors in proportion.", "The states at the Fermi level are averaged over about 0.1 eV.", "A label such as Cu1 counts that element's sites, in the structure's order.", "The formation energy is relative to antiferromagnetic δ-Mn (lower in r²SCAN than its usual form), fcc Cu and α-Ga.", "Our list of phases has no other structure of this formula, so none was compared.", "r²SCAN can give a metal moments that are too large, or that the real one lacks, and can choose the wrong order."], "values": {"formation_energy_eV_per_atom": -0.084, "energy_above_hull_meV_per_atom": 40, "cohesive_energy_eV_per_atom": 3.69, "band_gap_eV": 0.0, "states_at_fermi_level_per_eV_per_atom": 0.28, "unenhanced_sommerfeld_coefficient_mJ_per_K2_per_mol_of_atoms": 0.66, "density_g_per_cm3": 8.45, "volume_Å3_per_atom": 12.41, "magnetic_order": "ferromagnetic", "kind_of_order_is_decided_in_this_method": true, "net_moment_μB_per_formula_unit": 3.85, "dimensions_of_bonding": 3, "is_polar": false, "nearest_neighbours_Å": {"Cu–Cu": 2.5, "Cu–Ga": 2.54, "Mn–Cu": 2.54}, "neighbours": {"Mn": "10 Cu (4 at 2.54, 4 at 2.55 and 2 at 2.74 Å) and 4 Ga at 3.00 Å", "Cu1": "5 Cu (2 at 2.50, 2 at 2.51 and 1 at 2.81 Å), 2 Ga at 2.54 Å and 3 Mn (2 at 2.54 and 1 at 2.74 Å)", "Cu2": "5 Cu (4 at 2.50 and 1 at 2.83 Å), 2 Mn at 2.55 Å and 3 Ga (2 at 2.55 and 1 at 2.73 Å)", "Ga": "10 Cu (4 at 2.54, 4 at 2.55 and 2 at 2.73 Å) and 4 Mn at 3.00 Å"}, "lowest_mixture_of_other_formulas": [{"formula": "Cu5Ga", "space_group": "P-62m", "share_of_atoms": 0.5, "formation_energy_eV_per_atom": -0.075, "structure_is_by_analogy": true}, {"formula": "Mn2Cu3Ga", "space_group": "R-3m", "share_of_atoms": 0.5, "formation_energy_eV_per_atom": -0.174, "structure_is_from": "the Materials Project"}], "energy_above_that_mixture_meV_per_atom": 40}, "structure": {"cell": {"a": 4.244, "b": 8.289, "c": 4.234}, "sites": [["Mn", "2a", 0, 0, 0], ["Cu", "4i", 0, 0.3307, 0], ["Cu", "4j", 0, 0.1707, 0.5], ["Ga", "2c", 0.5, 0, 0.5]], "relaxed_in": "r²SCAN", "before_relaxation": {"source": "a calculated one from the Alexandria database", "space_group": "Cmmm", "cell": {"a": 4.286, "b": 8.341, "c": 4.285}, "sites": [["Mn", "2a", 0, 0, 0], ["Cu", "4i", 0, 0.3309, 0], ["Cu", "4j", 0, 0.1691, 0.5], ["Ga", "2c", 0.5, 0, 0.5]]}}, "run_times": {"relaxation_and_ground_state": ["The learned potential PET-OMat, first guess at the structure, which DFT may not use (6 atoms): 7 s on 4 vCPUs (AMD EPYC).", "r²SCAN single point, 5 runs (6 atoms, spin-polarised): from 9 s (128 k-points) to 29 s (1,152 k-points) on 4 vCPUs (AMD EPYC), summing to 89 s.", "r²SCAN single point, 8 runs (spin-polarised): from 7 s (12 atoms, 320 k-points, light settings) to 49 s (24 atoms, 288 k-points) on 16 vCPUs (AMD EPYC), summing to 2.5 min.", "r²SCAN relaxation, 4 runs (spin-polarised, 5 steps): from 12 s (6 atoms, 560 k-points) to 42 s (24 atoms, 288 k-points) on 16 vCPUs (AMD EPYC), summing to 1.9 min.", "r²SCAN single point with band energies (6 atoms, 1,152 k-points, bands at 453 k-points, spin-polarised): 17 s on 16 vCPUs (AMD EPYC).", "Together these used 80 vCPU-minutes."]}}